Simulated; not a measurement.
{"formula": "LiZrPdTl", "space_group": "F-43m", "property": "Bader charges", "method": {"name": "r²SCAN, with Bader's analysis of the density", "program": "our DFT code", "known_error": "In our tests on over 100 crystals, our DFT code's and VASP's mean charges of an element differed by 0.01 e in the median, and by about 0.3 e at most, in perchlorates, where our DFT code's match a calculation with all the electrons."}, "notes": ["A Bader charge is not an oxidation state: in a salt it's usually smaller, and in an alloy it also counts how the atoms share the space.", "Our own script averages the atoms' charges, and gives any maximum of the density on a bond between two like atoms of a non-metal or metalloid to those atoms.", "The values leave out spin–orbit coupling.", "The remaining notes are on the crystal's structure and ground state.", "In an intermetallic compound, boride, carbide or silicide of a transition metal, the gap in r²SCAN can be too wide as well as too narrow."], "values": {"mean_charges_e": {"Li": 0.84, "Zr": 1.42, "Pd": -1.4, "Tl": -0.86}, "mean_basin_volumes_Å3": {"Li": 3.4, "Zr": 16.6, "Pd": 23.4, "Tl": 26.7}}, "structure": {"cell": {"a": 6.545}, "sites": [["Li", "4a", 0, 0, 0], ["Zr", "4c", 0.25, 0.25, 0.25], ["Pd", "4b", 0.5, 0.5, 0.5], ["Tl", "4d", 0.75, 0.75, 0.75]], "relaxed_in": "r²SCAN", "starting_structure": "a calculated one from the Open Quantum Materials Database"}, "ground_state": {"method": "r²SCAN", "program": "our DFT code", "energy_above_hull_meV_per_atom": 17, "magnetic_order": "none"}, "run_times": {"this_property": ["Our DFT code, r²SCAN single point with Bader charges (4 atoms, 8×8×8 k-mesh): 7 s on 4 vCPUs (Intel Xeon)."]}}